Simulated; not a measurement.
{"material": "amorphous Si₄₈C₃₈H₁₄ at 2.254 g/cm³", "family": "covalent amorphous films", "design": {"base": "Si", "second": "H", "second_percent": 14, "third": "C", "third_percent": 38, "fourth": null, "fourth_percent": 0, "packing": 92}, "nominal_atomic_percent": {"C": 38.0, "H": 14.0, "Si": 48.0}, "method": "One cell of this glass, which learned potentials quenched from the melt and DFT then relaxed. One cell's values scatter about the glass's. Springs hindered gas molecules from forming while it was hot, and where there is Si they also hinder any O from bonding to C or H. The density is an input. So fast a quench leaves far more dangling bonds than a real film has, and the composition may really crystallise or unmix. VASP then calculated the cells in r²SCAN+rVV10 at one k-point, without spin. A cell counts as relaxed if no force is over 0.15 eV/Å. A learned potential proposes how the ions follow a strain or a field, and directions in which it slides are pinned. That can leave one cell's modulus a fifth too high. The moduli are Voigt's averages, an upper bound. Neighbours are counted within 0.4 Å of the sum of their covalent radii but not across four-membered rings, and their means are over the atoms other than hydrogen. The mean bond length averages each kind of bond's median, and leaves out bonds to hydrogen. The formation energy is from the elements' crystals and molecules, whose runs had their own cutoff and k-meshes, with no correction. The electrons' responses are plain r²SCAN's. The spectrum is of independent electrons on a finer mesh, with the empty bands raised by HSE06's shift. The index is at 633 nm, from ε∞ in a finite field, with that spectrum's dispersion. A defect's absorption can pull a cell's index below √ε∞.", "check_against_measurements": {"summary": "Against measurements on deposited films, at their measured densities, this method's mean error, and its root-mean-square error in a change, were: Young's modulus 15% high and 31% (9 cases, and 4 with no value); index 31% high and 76% (10 cases, and 7 with no value); dielectric constant κ 4% low and 23% (13 cases, and 1 with no value). Over amorphous materials of all sorts, they were 1% high and 2% for 50 bond lengths, and 1% high and 13% for 53 coordination numbers. The index did no better than predicting no change. No formation energy or thermal conductivity was compared.", "properties": {"Young's modulus": {"bar": "missed, with an error in a change of 31%, against a bar of 22% and 143% for predicting no change", "least_change_taken_as_resolved": "37%"}, "dielectric constant κ": {"bar": "missed, with an error in a change of 23%, against a bar of 15% and 40% for predicting no change", "least_change_taken_as_resolved": "27%"}, "mean bond length": {"bar": "missed, with an error in a change of 2.7% among films, against a bar of 2% and 22% for predicting no change", "least_change_taken_as_resolved": "4%"}, "mean coordination number": {"bar": "missed, with an error in a change of 13% (15% among films), against a bar of 10% and 69% for predicting no change", "least_change_taken_as_resolved": "17%"}}, "failed": {"refractive index": "an error in a change of 76%, against a bar of 3.5% and 18% for predicting no change"}}, "atoms_in_the_cell": {"C": 43, "H": 16, "Si": 55}, "density_g_per_cm3": 2.254, "youngs_modulus_gpa": 148.342, "mean_coordination": 3.918, "mean_bond_length_angstrom": 1.971, "formation_energy_ev_per_atom": 0.193, "pressure_gpa": -7.091, "bulk_modulus_gpa": 71.007, "shear_modulus_gpa": 64.395, "hse06_gap_between_levels_at_gamma_ev": 0.535, "failures": ["It gave no response to a field. Its ε∞ was very uneven or far too large, as a level in the gap can make it, and is left out."], "structure_from_the_learned_potential": {"cubic_cell_side_angstrom": 11.524, "positions_angstrom": {"C": [[6.44, 3.841, 11.052], [1.884, 6.159, 1.752], [5.669, 8.912, 10.946], [3.947, 5.828, 10.723], [4.476, 1.581, 3.697], [4.863, 9.07, 7.909], [8.502, 3.508, 4.588], [1.82, 3.247, 3.203], [5.128, 10.744, 1.595], [6.918, 6.235, 3.604], [5.797, 10.162, 4.662], [4.578, 8.129, 2.284], [5.566, 4.179, 5.194], [1.112, 6.61, 10.147], [3.304, 6.193, 4.247], [9.358, 1.585, 6.779], [10.881, 7.756, 1.078], [4.528, 3.618, 8.332], [10.476, 10.328, 2.193], [8.459, 11.511, 4.106], [8.612, 4.324, 1.457], [2.184, 0.245, 4.793], [3.18, 6.523, 7.647], [2.913, 2.667, 5.96], [11.07, 10.284, 5.184], [1.836, 3.847, 8.673], [11.321, 3.938, 6.158], [2.723, 8.613, 11.495], [4.455, 4.362, 2.147], [8.505, 8.461, 5.041], [11.018, 1.488, 4.231], [6.654, 2.184, 2.447], [0.709, 7.145, 5.667], [7.526, 8.979, 2.104], [1.593, 8.878, 3.221], [10.228, 5.895, 3.604], [3.102, 8.967, 5.828], [6.184, 6.228, 8.993], [0.729, 1.188, 7.245], [5.649, 7.224, 5.932], [7.492, 4.013, 7.79], [6.415, 6.342, 0.618], [6.843, 1.32, 5.829]], "H": [[1.086, 4.166, 11.191], [9.937, 6.112, 6.249], [10.13, 7.916, 9.867], [7.512, 10.95, 0.067], [10.793, 4.191, 7.099], [7.165, 10.096, 8.997], [3.42, 2.429, 10.593], [10.312, 11.296, 8.625], [10.787, 4.573, 9.605], [8.31, 1.813, 0.258], [10.65, 3.187, 0.065], [4.437, 1.758, 0.89], [10.537, 2.08, 9.227], [5.147, 11.249, 9.533], [7.241, 1.389, 8.562], [1.476, 11.011, 10.591]], "Si": [[9.652, 9.495, 6.205], [2.735, 1.976, 4.169], [8.502, 4.963, 3.252], [9.796, 7.714, 3.858], [5.732, 9.885, 9.339], [10.597, 1.131, 8.085], [5.164, 5.935, 4.571], [3.344, 5.068, 8.824], [11.42, 6.12, 1.891], [7.359, 4.494, 5.923], [1.319, 3.043, 6.965], [11.062, 5.663, 5.314], [5.064, 7.14, 7.724], [5.306, 3.257, 3.326], [2.656, 10.035, 4.262], [3.127, 2.509, 9.144], [4.275, 9.181, 0.666], [2.262, 0.376, 8.191], [0.707, 4.745, 9.884], [0.261, 8.611, 4.508], [2.464, 6.754, 11.475], [7.537, 9.815, 3.94], [7.68, 2.193, 7.384], [2.998, 9.47, 7.73], [0.171, 2.726, 2.988], [6.131, 4.215, 9.123], [0.501, 0.375, 5.491], [7.396, 6.93, 5.325], [2.854, 7.425, 2.84], [5.011, 9.003, 5.972], [11.266, 7.682, 7.212], [4.417, 3.508, 6.471], [5.113, 1.056, 1.998], [5.1, 4.875, 0.513], [6.393, 7.356, 2.171], [3.335, 0.749, 6.24], [10.457, 3.989, 1.3], [8.102, 5.763, 8.759], [11.321, 7.858, 10.761], [7.737, 5.233, 11.474], [1.295, 9.637, 11.164], [5.343, 0.507, 5.125], [5.593, 7.016, 10.624], [6.658, 9.96, 0.763], [4.678, 9.824, 3.159], [7.489, 2.868, 0.898], [9.466, 8.823, 1.908], [7.63, 1.788, 4.056], [8.396, 0.146, 5.999], [2.784, 4.792, 2.75], [2.583, 7.04, 5.804], [1.763, 7.528, 8.596], [10.051, 2.693, 5.391], [0.426, 9.355, 1.765], [10.226, 11.334, 3.662]]}}, "structure_relaxed_by_dft": {"cubic_cell_side_angstrom": 11.524, "positions_angstrom": {"C": [[6.423, 3.845, 11.031], [1.876, 6.163, 1.743], [5.605, 8.91, 10.935], [3.901, 5.84, 10.71], [4.471, 1.584, 3.688], [4.874, 9.086, 7.9], [8.483, 3.477, 4.573], [1.805, 3.264, 3.199], [5.105, 10.746, 1.595], [6.92, 6.24, 3.599], [5.801, 10.146, 4.654], [4.557, 8.136, 2.272], [5.567, 4.163, 5.184], [1.082, 6.65, 10.114], [3.313, 6.17, 4.239], [9.369, 1.584, 6.775], [10.875, 7.725, 1.08], [4.506, 3.611, 8.339], [10.548, 10.278, 2.15], [8.484, 11.469, 4.072], [8.591, 4.338, 1.437], [2.179, 0.258, 4.791], [3.178, 6.533, 7.633], [2.91, 2.684, 5.953], [11.08, 10.278, 5.172], [1.811, 3.865, 8.659], [11.318, 3.961, 6.09], [2.648, 8.669, 0.011], [4.452, 4.347, 2.138], [8.52, 8.445, 5.03], [11.014, 1.479, 4.215], [6.662, 2.164, 2.429], [0.729, 7.075, 5.618], [7.526, 8.971, 2.075], [1.614, 8.851, 3.221], [10.197, 5.876, 3.624], [3.093, 8.971, 5.827], [6.14, 6.213, 8.995], [0.725, 1.194, 7.252], [5.649, 7.214, 5.931], [7.465, 3.992, 7.763], [6.386, 6.341, 0.607], [6.879, 1.272, 5.813]], "H": [[1.025, 4.208, 11.178], [10.39, 6.531, 7.628], [10.05, 7.905, 9.875], [7.471, 10.947, 0.034], [10.782, 4.33, 6.995], [7.248, 9.922, 9.02], [3.377, 2.462, 10.619], [10.301, 11.312, 8.644], [10.747, 4.633, 9.553], [8.306, 1.831, 0.219], [10.662, 3.178, 0.086], [4.431, 1.764, 0.868], [10.528, 2.103, 9.243], [5.331, 11.283, 9.495], [7.264, 1.331, 8.546], [1.338, 11.09, 10.755]], "Si": [[9.661, 9.466, 6.219], [2.733, 1.987, 4.168], [8.462, 4.94, 3.242], [9.81, 7.715, 3.85], [5.786, 9.866, 9.319], [10.596, 1.148, 8.098], [5.176, 5.923, 4.566], [3.33, 5.079, 8.808], [11.438, 6.083, 1.862], [7.356, 4.479, 5.921], [1.316, 3.04, 6.962], [11.347, 5.542, 5.043], [5.059, 7.138, 7.72], [5.31, 3.255, 3.331], [2.66, 10.049, 4.264], [3.107, 2.518, 9.157], [4.251, 9.214, 0.676], [2.27, 0.394, 8.187], [0.673, 4.771, 9.851], [0.278, 8.597, 4.518], [2.422, 6.743, 11.464], [7.541, 9.791, 3.933], [7.674, 2.173, 7.381], [3.007, 9.484, 7.735], [0.154, 2.721, 2.982], [6.125, 4.213, 9.106], [0.5, 0.383, 5.502], [7.405, 6.928, 5.332], [2.873, 7.406, 2.849], [5.02, 8.994, 5.966], [11.273, 7.668, 7.197], [4.407, 3.538, 6.47], [5.104, 1.059, 1.982], [5.104, 4.879, 0.509], [6.38, 7.352, 2.155], [3.348, 0.769, 6.236], [10.424, 3.968, 1.317], [8.08, 5.865, 8.742], [11.259, 7.848, 10.74], [7.737, 5.265, 11.421], [1.233, 9.633, 11.037], [5.346, 0.495, 5.114], [5.545, 7.003, 10.619], [6.637, 9.949, 0.754], [4.676, 9.824, 3.159], [7.47, 2.881, 0.865], [9.439, 8.793, 1.885], [7.641, 1.749, 4.033], [8.439, 0.126, 5.977], [2.795, 4.789, 2.733], [2.619, 7.032, 5.809], [1.765, 7.581, 8.556], [10.03, 2.683, 5.369], [0.44, 9.213, 1.808], [10.265, 11.297, 3.657]]}}, "run_times": ["melt and quenches on learned NEPs in LAMMPS, and an anneal on PET-MAD-S 1.6, 6 runs (113 to 115 atoms): 5,309 to 5,546 s each on 4 vCPUs (AMD EPYC).", "r²SCAN+rVV10 relaxation in VASP, 5 runs (113 to 115 atoms): 316 to 912 s each on 16 vCPUs (AMD EPYC, Intel Xeon).", "r²SCAN response to a field in VASP, 3 runs (113 to 114 atoms): 1,258 to 2,552 s each on 16 vCPUs (AMD EPYC).", "r²SCAN+rVV10 force constants in VASP, 3 runs (113 to 114 atoms): 535 to 826 s each on 16 vCPUs (AMD EPYC).", "r²SCAN+rVV10 elastic constants in VASP, 5 runs (113 to 115 atoms): 1,210 to 2,016 s each on 16 vCPUs (AMD EPYC).", "HSE06 levels in VASP, 4 runs (113 to 114 atoms): 100 to 182 s each on 16 vCPUs (AMD EPYC, Intel Xeon).", "r²SCAN optical spectrum in VASP, 4 runs (113 to 114 atoms): 375 to 822 s each on 16 vCPUs (AMD EPYC).", "r²SCAN response to a field in VASP, with no result: 134 s on 16 vCPUs (AMD EPYC)."]}